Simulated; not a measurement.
{"formula": "LaCuMg2S4", "space_group": "Cmcm", "property": "electric field gradients and quadrupole couplings", "method": {"name": "r²SCAN", "program": "dft", "known_error": "In our tests on 74 crystals, 83 quadrupole couplings of various elements lay typically 10% from the measured ones, and within 25% four times in five, though small ones can be far off."}, "notes": ["The gradients are for atoms at rest. Vzz is the tensor's principal value of largest size. A coupling is the size of eQVzz/h, for the isotope's tabulated quadrupole moment Q (Stone, IAEA, INDC(NDS)-0833, 2021). A site's number counts its element's sites in the structure's order.", "The remaining notes are on the crystal's structure and ground state.", "r²SCAN puts Cu's and Ag's filled d levels too high, so such a compound's gap is typically 0.6 to 1.1 eV too narrow, and can close."], "caution": "Some of these results are doubtful; see the notes after them.", "structure": {"cell": {"a": 3.838, "b": 12.507, "c": 12.87}, "sites": [["La", "4c", 0, 0.1185, 0.25], ["Cu", "4c", 0, 0.8494, 0.25], ["Mg", "8f", 0, 0.3734, 0.0553], ["S", "4a", 0, 0, 0], ["S", "4c", 0, 0.4465, 0.25], ["S", "8f", 0, 0.271, 0.6143]], "relaxed_in": "r²SCAN", "starting_structure": "a calculated one from the Alexandria database"}, "values": {"sites": {"La": {"Vzz_1e21_V_per_m2": -8.39, "asymmetry": 0.57, "isotope": "139La", "quadrupole_coupling_size_MHz": 41.8, "highest_NQR_line_MHz": 8.65}, "Cu": {"Vzz_1e21_V_per_m2": 1.09, "asymmetry": 0.63, "Vzz_axis": "along a", "isotope": "63Cu", "quadrupole_coupling_size_MHz": 5.78, "highest_NQR_line_MHz": 3.07}, "Mg": {"Vzz_1e21_V_per_m2": 0.32, "asymmetry": 0.43, "isotope": "25Mg", "quadrupole_coupling_size_MHz": 1.53, "highest_NQR_line_MHz": 0.444}, "S1": {"Vzz_1e21_V_per_m2": 1.99, "asymmetry": 0.37, "isotope": "33S", "quadrupole_coupling_size_MHz": 3.33, "highest_NQR_line_MHz": 1.7}, "S2": {"Vzz_1e21_V_per_m2": -3.08, "asymmetry": 0.91, "isotope": "33S", "quadrupole_coupling_size_MHz": 5.16, "highest_NQR_line_MHz": 2.92}, "S3": {"Vzz_1e21_V_per_m2": 2.82, "asymmetry": 0.19, "isotope": "33S", "quadrupole_coupling_size_MHz": 4.74, "highest_NQR_line_MHz": 2.38}}}, "ground_state": {"method": "r²SCAN", "program": "dft", "energy_above_hull_meV_per_atom": 48, "magnetic_order": "none"}, "notes_on_the_results": {"notes": ["By Löwdin's projections, Cu's d orbitals hold 9.79 electrons, and dxy + dx²−y² − (dxz + dyz)/2 − dz² is +0.04, with z along the axis of Vzz. These counts move charge from anions to cations, so they compare only between sites with like neighbours, and to about 0.03 electron. A positive imbalance makes Vzz more positive, but uneven p orbitals, which aren't counted, often outweigh it.", "Where the asymmetry is near 1, Vzz's sign and axis say little."]}, "run_times": {"this_property": ["r²SCAN single point with electric field gradients (16 atoms, 180 k-points): 27 s on 4 vCPUs (AMD EPYC).", "r²SCAN single point (16 atoms, 180 k-points): 32 s on 4 vCPUs (AMD EPYC).", "Together these used 3.9 vCPU-minutes."]}}